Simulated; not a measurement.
{"formula": "RuRh2Zn", "space_group": "P4/mmm", "property": "Bader charges", "method": {"name": "r²SCAN, with Bader's analysis of the density", "program": "our DFT code", "known_error": "In our tests on over 100 crystals, our DFT code's and VASP's mean charges of an element differed by 0.01 e in the median, and by about 0.3 e at most, in perchlorates, where our DFT code's match a calculation with all the electrons."}, "notes": ["A Bader charge is not an oxidation state: in a salt it's usually smaller, and in an alloy it also counts how the atoms share the space.", "Our own script averages the atoms' charges, and gives any maximum of the density on a bond between two like atoms of a non-metal or metalloid to those atoms.", "Electrons between the atoms, as in an electride, count as an atom's unless the density has a maximum there."], "structure": {"cell": {"a": 2.727, "c": 7.264}, "sites": [["Ru", "1a", 0, 0, 0], ["Rh", "2h", 0.5, 0.5, 0.2501], ["Zn", "1b", 0, 0, 0.5]], "relaxed_in": "r²SCAN", "starting_structure": "a calculated one from the Alexandria database"}, "values": {"mean_charges_e": {"Ru": 0.21, "Rh": -0.29, "Zn": 0.37}, "mean_basin_volumes_Å3": {"Ru": 13.4, "Rh": 14.8, "Zn": 11.0}}, "ground_state": {"method": "r²SCAN", "program": "our DFT code", "energy_above_hull_meV_per_atom": 46, "magnetic_order": "none"}, "run_times": {"this_property": ["Our DFT code, r²SCAN single point with Bader charges (4 atoms, 3,888 k-points): 19 s on 4 vCPUs (AMD EPYC)."]}}